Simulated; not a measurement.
{"material": "AuSn on GaN(0001)", "family": "contacts to nitride semiconductors", "design": {"semiconductor": "GaN", "face": "(0001)", "contact": "AuSn"}, "name": "AuSn on GaN(0001)", "semiconductor": "GaN", "semiconductor_face": "(0001)", "contact": "AuSn", "contact_structure": "relaxed from COD 1510301", "contact_space_group": "P6_3/mmc", "spin": "none, so any magnetic order is left out", "terminating_element": null, "segregated_element": null, "method": "Periodic cells of alternating semiconductor and contact, each with two interfaces and its own orientation of the contact, which takes the strain. The learned potential PET-MAD chose each cell's endings and arrangement. Our DFT code then relaxed all but the semiconductor's middle in r²SCAN (PAW, 480 eV). A barrier joins r²SCAN's Fermi level to the bulk's HSE06 band edges through the electrostatic potential in that middle, with spin–orbit coupling in the valence edge. It is the named face's, and the interface energy is the mean of that face's and the opposite one's. The interface energy is against the bulk semiconductor and the strained contact, whose strain energy is the learned potential's, at the chemical potentials given, which are in the middle of any range that is left free, and against the pure element for any added atoms. That with no reservoir has each cell at the potentials that favour it least, of those that the two crystals allow. A relaxation has settled once its forces are under 0.12 eV/Å and the next step promises under 0.03 eV, or once they are under 0.35 eV/Å and two steps have gained under 0.03 eV.", "check_against_measurements": {"summary": "This method failed its comparison with measurements on such contacts. Against published electron barriers of 13 contacts on GaN and AlN, it was 1.16 eV off (root mean square), though studies of n-type and p-type layers differ by more than that among themselves. Within one study, the difference between two contacts was 1.00 eV off, which is worse than the 0.42 eV of predicting none. AlGaN₂, BN, most compounds and interface energies are unchecked. That comparison came before the search was made to favour stoichiometric faces, and a rerun of most of its cases was still worse than predicting none. The calculated gaps of GaN and AlN are 3.15 and 5.61 eV, against a measured 3.43 (Liu et al., MRS Proceedings) and 6.02 (Physical Review B 82, 075208, 2010). So these values are this method's, and aren't known to be a real contact's.", "properties": {}}, "notes": ["on this polar face the barrier is rough, as the potential's slope in the semiconductor's middle is followed in a straight line to the face", "every interface is clean and at 0 K; the search lets the outer 3 to 4 Å of each crystal mix, which for a reactive metal can take up most or all of the contact, as that may be only 11 Å thick", "the search is short and can miss the lowest arrangement, and the barriers have no image lowering or band bending", "the k-mesh is shifted to leave out the zone's centre, so states at a band's very edge aren't sampled; a negative barrier means that the Fermi level lies in the band, and its size is rough", "VASP supplied the band edges' small steps from the k-mesh to the true extrema, and the spin–orbit shift", "in choosing the cells, any more or less N than a stoichiometric face has was priced at whichever end of the semiconductor's range of chemical potentials favours it least", "the search could add or remove outer atoms, so the element that meets the contact needn't be the one that usually ends this face"], "electron_barrier_eV": 0.97, "hole_barrier_eV": 2.18, "hse06_band_gap_eV": 3.15, "interface_energy_J_per_m2": 1.29, "interface_energy_with_no_reservoir_J_per_m2": 1.37, "values_are": "means over the cells", "cells_without_a_result": 0, "barrier_standard_error_eV": 0.19, "barrier_standard_error_is": "from the 0.27 eV by which such a contact's cells usually scatter", "chemical_potentials_against_the_elements_eV": {"Ga": -0.65, "N": -0.65, "Au": -0.19, "Sn": -0.19}, "cells": [{"contact_face": "(0001)", "contact_strains_percent": [-3.1, -3.1], "area_angstrom2": 61.6, "formula": "Au20Ga63N63Sn24", "electron_barrier_eV": 1.04, "hole_barrier_eV": 2.11, "interface_energy_J_per_m2": 1.18, "rough_electron_barrier_at_the_opposite_face_eV": 1.3, "k_mesh": [4, 4, 1], "largest_force_eV_per_angstrom": 0.096, "relaxation_settled": true, "thickest_mixed_layer_angstrom": 0.0, "contact_atoms": 44, "contact_atoms_over_3.6_angstrom_from_the_semiconductors": 30, "structure_from_the_learned_potential": {"lattice_angstrom": [[-1.594, 8.284, 0.0], [-6.377, -5.523, 0.0], [0.342, 4.079, 40.299]], "species": ["Sn", "Sn", "Sn", "Sn", "Au", "Au", "Au", "Au", "Sn", "Sn", "Sn", "Sn", "N", "N", "N", "N", "N", "N", "N", "Ga", "Ga", "Ga", "Ga", "Ga", "Ga", "Ga", "N", "N", "N", "N", "N", "N", "N", "Ga", "Ga", "Ga", "Ga", "Ga", "Ga", "Ga", "N", "N", "N", "N", "N", "N", "N", "Ga", "Ga", "Ga", "Ga", "Ga", "Ga", "Ga", "N", "N", "N", "N", "N", "N", "N", "Ga", "Ga", "Ga", "Ga", "Ga", "Ga", "Ga", "N", "N", "N", "N", "N", "N", "N", "Ga", "Ga", "Ga", "Ga", "Ga", "Ga", "Ga", "N", "N", "N", "N", "N", "N", "N", "Ga", "Ga", "Ga", "Ga", "Ga", "Ga", "Ga", "N", "N", "N", "N", "N", "N", "N", "Ga", "Ga", "Ga", "Ga", "Ga", "Ga", "Ga", "N", "N", "N", "N", "N", "N", "N", "Ga", "Ga", "Ga", "Ga", "Ga", "Ga", "Ga", "N", "N", "N", "N", "N", "N", "N", "Ga", "Ga", "Ga", "Ga", "Ga", "Ga", "Ga", "Sn", "Sn", "Sn", "Au", "Au", "Sn", "Au", "Au", "Sn", "Sn", "Sn", "Sn", "Au", "Au", "Au", "Au", "Sn", "Sn", "Sn", "Sn", "Au", "Au", "Au", "Au", "Sn", "Sn", "Sn", "Sn", "Au", "Au", "Au", "Au"], "cartesian_positions_angstrom": [[-1.279, 5.583, -15.862], [-4.417, 2.909, -15.626], [-3.566, -0.996, -15.482], [-0.34, 1.091, -15.452], [-6.313, -1.755, -14.293], [-4.597, 2.842, -12.939], [-3.268, -0.292, -12.896], [-0.142, 0.11, -12.898], [-3.154, 5.676, -12.835], [-6.21, 0.547, -12.833], [-1.846, 2.459, -12.805], [-4.618, -3.162, -12.771], [-6.368, 0.037, -10.725], [-3.192, -0.015, -10.691], [-1.595, 2.754, -10.688], [-3.18, 5.537, -10.671], [-4.78, -2.792, -10.673], [-4.764, 2.774, -10.676], [-0.007, -0.004, -10.662], [-1.577, 4.612, -10.086], [-4.78, -0.922, -10.086], [-1.596, -0.901, -10.037], [-3.209, 1.818, -10.041], [-6.385, -3.701, -10.036], [-6.372, 1.883, -10.035], [-4.753, 4.59, -10.017], [-1.586, 4.602, -8.128], [-4.788, -0.924, -8.124], [-6.376, -3.678, -8.092], [-3.186, 1.837, -8.094], [-1.594, -0.919, -8.087], [-6.373, 1.845, -8.09], [-4.776, 4.604, -8.081], [-6.373, -0.001, -7.466], [-3.193, -0.005, -7.459], [-1.594, 2.766, -7.461], [-3.176, 5.525, -7.458], [-0.001, 0.002, -7.45], [-4.782, -2.756, -7.458], [-4.778, 2.76, -7.447], [-4.781, -2.759, -5.51], [-6.376, -0.001, -5.516], [-3.19, -0.002, -5.51], [-4.781, 2.761, -5.502], [0.001, 0.001, -5.504], [-1.594, 2.763, -5.512], [-3.183, 5.521, -5.51], [-6.375, -3.679, -4.867], [-1.591, 4.602, -4.866], [-4.783, -0.919, -4.866], [-6.376, 1.84, -4.866], [-1.594, -0.92, -4.867], [-3.186, 1.84, -4.867], [-4.78, 4.604, -4.867], [-6.377, -3.682, -2.917], [-1.594, 4.602, -2.917], [-4.783, -0.92, -2.917], [-6.377, 1.841, -2.917], [-1.594, -0.92, -2.917], [-3.188, 1.841, -2.917], [-4.783, 4.602, -2.917], [-4.783, -2.761, -2.277], [-6.377, 0.0, -2.277], [-3.188, 0.0, -2.277], [-4.783, 2.761, -2.277], [0.0, 0.0, -2.277], [-1.594, 2.761, -2.277], [-3.188, 5.522, -2.277], [-4.783, -2.761, -0.32], [-6.377, 0.0, -0.32], [-3.188, 0.0, -0.32], [-4.783, 2.761, -0.32], [0.0, 0.0, -0.32], [-1.594, 2.761, -0.32], [-3.188, 5.522, -0.32], [-6.377, -3.682, 0.32], [-1.594, 4.602, 0.32], [-4.783, -0.92, 0.32], [-6.377, 1.841, 0.32], [-1.594, -0.92, 0.32], [-3.188, 1.841, 0.32], [-4.783, 4.602, 0.32], [-6.377, -3.682, 2.277], [-1.594, 4.602, 2.277], [-4.783, -0.92, 2.277], [-6.377, 1.841, 2.277], [-1.594, -0.92, 2.277], [-3.188, 1.841, 2.277], [-4.783, 4.602, 2.277], [-4.783, -2.761, 2.917], [-6.377, 0.0, 2.917], [-3.188, 0.0, 2.917], [-4.783, 2.761, 2.917], [0.0, 0.0, 2.917], [-1.594, 2.761, 2.917], [-3.188, 5.522, 2.917], [-4.784, -2.761, 4.876], [-6.378, -0.002, 4.874], [-3.19, 0.0, 4.88], [-4.783, 2.761, 4.875], [-0.002, -0.003, 4.877], [-1.595, 2.76, 4.878], [-3.189, 5.521, 4.874], [-6.376, -3.683, 5.501], [-1.595, 4.603, 5.503], [-4.786, -0.92, 5.505], [-6.375, 1.839, 5.5], [-1.597, -0.925, 5.505], [-3.191, 1.843, 5.508], [-4.783, 4.602, 5.502], [-4.783, 4.601, 7.461], [-6.375, 1.835, 7.46], [-1.596, 4.603, 7.464], [-6.375, -3.684, 7.465], [-4.791, -0.918, 7.471], [-1.598, -0.932, 7.471], [-3.196, 1.846, 7.477], [-7.967, 2.754, 8.072], [-3.191, -0.001, 8.078], [-1.592, 2.766, 8.082], [-4.776, -2.762, 8.089], [-4.798, 2.772, 8.102], [-6.388, 0.002, 8.101], [-3.193, 5.506, 8.106], [-7.963, 2.744, 10.029], [-4.773, -2.754, 10.048], [-1.589, 2.761, 10.047], [-3.187, -0.002, 10.055], [-4.816, 2.785, 10.068], [-3.19, 5.492, 10.072], [-6.397, 0.003, 10.07], [-1.585, -0.931, 10.649], [-3.201, 1.848, 10.651], [-6.373, -3.69, 10.653], [-4.788, -0.915, 10.68], [-6.383, 1.836, 10.738], [-1.596, 4.583, 10.77], [-4.796, 4.623, 10.811], [-3.548, 2.362, 13.233], [-5.925, -4.015, 13.261], [-2.941, 6.902, 13.303], [-1.536, 4.42, 13.358], [-6.37, 1.681, 13.347], [-5.126, -0.988, 13.376], [-4.813, 4.825, 13.447], [-1.751, 0.986, 14.825], [-4.235, 0.427, 15.884], [-0.876, 3.407, 16.012], [-1.559, 7.347, 16.057], [-4.843, 4.735, 16.17], [-2.462, 5.158, 17.46], [-5.549, 2.36, 17.349], [-1.518, 0.983, 17.584], [-4.907, -1.792, 17.447], [-6.426, 0.083, 18.958], [-3.187, 2.841, 18.906], [-5.527, -4.131, 18.974], [-2.478, -1.312, 18.92], [-2.414, 5.186, 20.418], [-5.554, 2.323, 20.385], [-1.617, 0.972, 20.442], [-4.859, -1.808, 20.382], [-1.618, 7.506, 21.913], [-4.75, 4.652, 21.815], [-0.883, 3.306, 21.848], [-4.003, 0.442, 21.808], [-2.366, 5.246, 23.413], [-5.488, 2.301, 23.26], [-1.849, 1.086, 23.494], [-4.756, -1.871, 23.286]]}, "structure_relaxed_in_r2scan": {"lattice_angstrom": [[-1.594, 8.284, 0.0], [-6.377, -5.523, 0.0], [0.272, 3.939, 40.266]], "species": ["Sn", "Sn", "Sn", "Sn", "Au", "Au", "Au", "Au", "Sn", "Sn", "Sn", "Sn", "N", "N", "N", "N", "N", "N", "N", "Ga", "Ga", "Ga", "Ga", "Ga", "Ga", "Ga", "N", "N", "N", "N", "N", "N", "N", "Ga", "Ga", "Ga", "Ga", "Ga", "Ga", "Ga", "N", "N", "N", "N", "N", "N", "N", "Ga", "Ga", "Ga", "Ga", "Ga", "Ga", "Ga", "N", "N", "N", "N", "N", "N", "N", "Ga", "Ga", "Ga", "Ga", "Ga", "Ga", "Ga", "N", "N", "N", "N", "N", "N", "N", "Ga", "Ga", "Ga", "Ga", "Ga", "Ga", "Ga", "N", "N", "N", "N", "N", "N", "N", "Ga", "Ga", "Ga", "Ga", "Ga", "Ga", "Ga", "N", "N", "N", "N", "N", "N", "N", "Ga", "Ga", "Ga", "Ga", "Ga", "Ga", "Ga", "N", "N", "N", "N", "N", "N", "N", "Ga", "Ga", "Ga", "Ga", "Ga", "Ga", "Ga", "N", "N", "N", "N", "N", "N", "N", "Ga", "Ga", "Ga", "Ga", "Ga", "Ga", "Ga", "Sn", "Sn", "Sn", "Au", "Au", "Sn", "Au", "Au", "Sn", "Sn", "Sn", "Sn", "Au", "Au", "Au", "Au", "Sn", "Sn", "Sn", "Sn", "Au", "Au", "Au", "Au", "Sn", "Sn", "Sn", "Sn", "Au", "Au", "Au", "Au"], "cartesian_positions_angstrom": [[-1.188, 5.714, -15.826], [-4.346, 2.964, -15.586], [-3.55, -1.0, -15.506], [-0.32, 1.107, -15.389], [-6.435, -1.762, -14.263], [-4.597, 2.929, -12.902], [-3.324, -0.378, -12.888], [-0.098, 0.054, -12.87], [-3.122, 5.678, -12.846], [-6.138, 0.56, -12.843], [-1.878, 2.306, -12.81], [-4.648, -3.108, -12.78], [-6.363, 0.039, -10.736], [-3.198, -0.023, -10.675], [-1.605, 2.733, -10.707], [-3.184, 5.534, -10.682], [-4.79, -2.792, -10.67], [-4.771, 2.775, -10.655], [-0.005, -0.008, -10.632], [-1.578, 4.601, -10.111], [-4.786, -0.924, -10.083], [-1.598, -0.906, -10.042], [-3.218, 1.813, -10.043], [-6.392, -3.707, -10.037], [-6.376, 1.877, -10.034], [-4.76, 4.592, -10.021], [-1.588, 4.598, -8.139], [-4.792, -0.927, -8.116], [-6.38, -3.68, -8.087], [-3.189, 1.834, -8.089], [-1.598, -0.923, -8.083], [-6.374, 1.841, -8.081], [-4.779, 4.604, -8.078], [-6.379, -0.005, -7.469], [-3.196, -0.009, -7.461], [-1.597, 2.764, -7.465], [-3.176, 5.521, -7.464], [-0.003, -0.001, -7.454], [-4.785, -2.758, -7.457], [-4.78, 2.758, -7.45], [-4.782, -2.761, -5.506], [-6.379, -0.003, -5.513], [-3.192, -0.003, -5.507], [-4.782, 2.76, -5.501], [-0.001, 0.0, -5.503], [-1.595, 2.763, -5.511], [-3.183, 5.52, -5.51], [-6.378, -3.681, -4.87], [-1.593, 4.601, -4.868], [-4.785, -0.921, -4.869], [-6.378, 1.838, -4.87], [-1.595, -0.922, -4.871], [-3.188, 1.839, -4.87], [-4.781, 4.603, -4.87], [-6.377, -3.682, -2.917], [-1.594, 4.602, -2.917], [-4.783, -0.92, -2.917], [-6.377, 1.841, -2.917], [-1.594, -0.92, -2.917], [-3.188, 1.841, -2.917], [-4.783, 4.602, -2.917], [-4.783, -2.761, -2.277], [-6.377, 0.0, -2.277], [-3.188, 0.0, -2.277], [-4.783, 2.761, -2.277], [0.0, 0.0, -2.277], [-1.594, 2.761, -2.277], [-3.188, 5.522, -2.277], [-4.783, -2.761, -0.32], [-6.377, 0.0, -0.32], [-3.188, 0.0, -0.32], [-4.783, 2.761, -0.32], [0.0, 0.0, -0.32], [-1.594, 2.761, -0.32], [-3.188, 5.522, -0.32], [-6.377, -3.682, 0.32], [-1.594, 4.602, 0.32], [-4.783, -0.92, 0.32], [-6.377, 1.841, 0.32], [-1.594, -0.92, 0.32], [-3.188, 1.841, 0.32], [-4.783, 4.602, 0.32], [-6.377, -3.682, 2.277], [-1.594, 4.602, 2.277], [-4.783, -0.92, 2.277], [-6.377, 1.841, 2.277], [-1.594, -0.92, 2.277], [-3.188, 1.841, 2.277], [-4.783, 4.602, 2.277], [-4.783, -2.761, 2.917], [-6.377, 0.0, 2.917], [-3.188, 0.0, 2.917], [-4.783, 2.761, 2.917], [0.0, 0.0, 2.917], [-1.594, 2.761, 2.917], [-3.188, 5.522, 2.917], [-4.783, -2.756, 4.873], [-6.378, 0.004, 4.872], [-3.19, 0.006, 4.876], [-4.783, 2.766, 4.872], [-0.002, 0.004, 4.875], [-1.596, 2.766, 4.874], [-3.19, 5.527, 4.872], [-6.377, -3.675, 5.503], [-1.597, 4.608, 5.506], [-4.785, -0.915, 5.506], [-6.376, 1.845, 5.502], [-1.598, -0.918, 5.506], [-3.192, 1.848, 5.509], [-4.784, 4.607, 5.504], [-4.784, 4.614, 7.459], [-6.374, 1.849, 7.456], [-1.597, 4.614, 7.463], [-6.375, -3.67, 7.459], [-4.788, -0.908, 7.464], [-1.6, -0.916, 7.465], [-3.196, 1.858, 7.47], [-7.97, 2.768, 8.075], [-3.193, 0.014, 8.09], [-1.592, 2.773, 8.089], [-4.778, -2.75, 8.099], [-4.794, 2.783, 8.106], [-6.382, 0.012, 8.095], [-3.194, 5.523, 8.108], [-7.964, 2.77, 10.025], [-4.773, -2.736, 10.049], [-1.589, 2.775, 10.047], [-3.188, 0.025, 10.051], [-4.807, 2.798, 10.069], [-3.19, 5.521, 10.069], [-6.386, 0.018, 10.06], [-1.585, -0.899, 10.678], [-3.198, 1.862, 10.698], [-6.372, -3.668, 10.68], [-4.779, -0.897, 10.708], [-6.384, 1.856, 10.697], [-1.595, 4.605, 10.72], [-4.793, 4.638, 10.801], [-3.448, 2.429, 13.278], [-5.949, -3.898, 13.297], [-3.113, 7.004, 13.311], [-1.499, 4.579, 13.296], [-6.442, 1.669, 13.28], [-5.018, -0.972, 13.402], [-4.812, 4.81, 13.417], [-1.706, 1.015, 14.87], [-4.18, 0.386, 15.947], [-0.746, 3.37, 16.017], [-1.611, 7.275, 16.078], [-4.819, 4.635, 16.146], [-2.443, 5.066, 17.449], [-5.601, 2.302, 17.358], [-1.54, 0.954, 17.612], [-4.795, -1.824, 17.488], [-6.414, 0.054, 18.972], [-3.237, 2.807, 18.905], [-5.516, -4.13, 18.96], [-2.415, -1.344, 18.958], [-2.404, 5.129, 20.421], [-5.594, 2.304, 20.397], [-1.585, 0.934, 20.47], [-4.839, -1.804, 20.379], [-1.62, 7.405, 21.933], [-4.78, 4.604, 21.74], [-0.874, 3.257, 21.828], [-4.007, 0.422, 21.784], [-2.411, 5.111, 23.404], [-5.526, 2.244, 23.287], [-1.806, 0.979, 23.45], [-4.753, -1.887, 23.266]]}}, {"contact_face": "(10-10)", "contact_strains_percent": [-1.5, -2.4], "area_angstrom2": 70.4, "formula": "Au20Ga72N72Sn23", "electron_barrier_eV": 0.9, "hole_barrier_eV": 2.25, "interface_energy_J_per_m2": 1.39, "rough_electron_barrier_at_the_opposite_face_eV": 1.21, "k_mesh": [6, 2, 1], "largest_force_eV_per_angstrom": 0.081, "relaxation_settled": true, "thickest_mixed_layer_angstrom": 0.0, "contact_atoms": 43, "contact_atoms_over_3.6_angstrom_from_the_semiconductors": 27, "structure_from_the_learned_potential": {"lattice_angstrom": [[0.0, 5.523, 0.0], [-12.754, 0.0, 0.0], [0.673, 1.976, 37.847]], "species": ["Au", "Au", "Au", "Au", "Au", "Au", "Sn", "Sn", "Sn", "Sn", "Sn", "Sn", "Sn", "Sn", "N", "N", "N", "N", "N", "N", "N", "N", "Ga", "Ga", "Ga", "Ga", "Ga", "Ga", "Ga", "Ga", "N", "N", "N", "N", "N", "N", "N", "N", "Ga", "Ga", "Ga", "Ga", "Ga", "Ga", "Ga", "Ga", "N", "N", "N", "N", "N", "N", "N", "N", "Ga", "Ga", "Ga", "Ga", "Ga", "Ga", "Ga", "Ga", "N", "N", "N", "N", "N", "N", "N", "N", "Ga", "Ga", "Ga", "Ga", "Ga", "Ga", "Ga", "Ga", "N", "N", "N", "N", "N", "N", "N", "N", "Ga", "Ga", "Ga", "Ga", "Ga", "Ga", "Ga", "Ga", "N", "N", "N", "N", "N", "N", "N", "N", "Ga", "Ga", "Ga", "Ga", "Ga", "Ga", "Ga", "Ga", "N", "N", "N", "N", "N", "N", "N", "N", "Ga", "Ga", "Ga", "Ga", "Ga", "Ga", "Ga", "Ga", "N", "N", "N", "N", "N", "N", "N", "N", "Ga", "Ga", "Ga", "Ga", "Ga", "Ga", "Ga", "Ga", "N", "N", "N", "N", "N", "N", "N", "N", "Ga", "Ga", "Ga", "Ga", "Ga", "Ga", "Ga", "Ga", "Au", "Au", "Au", "Au", "Au", "Sn", "Sn", "Sn", "Au", "Au", "Au", "Sn", "Sn", "Sn", "Sn", "Sn", "Sn", "Au", "Au", "Au", "Au", "Au", "Au", "Sn", "Sn", "Sn", "Sn", "Sn", "Sn"], "cartesian_positions_angstrom": [[-3.937, 5.443, -15.631], [-8.224, 2.729, -15.665], [-12.655, 2.713, -15.405], [-12.685, 5.434, -15.699], [-8.414, 5.45, -15.512], [-4.165, 2.726, -15.687], [-1.633, 2.776, -12.908], [-4.814, 2.764, -12.903], [-6.358, -0.001, -12.88], [-9.643, 0.002, -12.909], [-0.016, 0.006, -12.883], [-11.076, 2.775, -12.901], [-7.92, 2.761, -12.881], [-3.128, -0.0, -12.904], [-4.778, 2.762, -10.692], [-6.374, 0.002, -10.68], [-1.588, 2.764, -10.696], [-12.752, 0.002, -10.68], [-11.157, 2.765, -10.694], [-7.966, 2.762, -10.682], [-9.564, 0.001, -10.699], [-3.185, 0.001, -10.697], [-3.182, 1.843, -10.054], [-6.368, 1.84, -10.041], [-7.969, 4.607, -10.048], [-4.778, 4.602, -10.049], [0.004, 1.847, -10.052], [-11.156, 4.602, -10.046], [-1.592, 4.601, -10.046], [-9.564, 1.841, -10.05], [-3.185, 1.842, -8.106], [-6.373, 1.843, -8.098], [-4.779, 4.604, -8.103], [0.002, 1.844, -8.105], [-7.97, 4.604, -8.102], [-11.157, 4.604, -8.102], [-1.594, 4.604, -8.102], [-9.564, 1.841, -8.104], [-3.187, 0.003, -7.455], [-7.97, 2.763, -7.457], [-4.778, 2.764, -7.456], [-6.374, 0.001, -7.456], [-9.564, 0.002, -7.454], [-1.592, 2.763, -7.456], [-11.158, 2.763, -7.456], [-12.752, 0.003, -7.458], [-9.565, 0.001, -5.51], [-11.159, 2.762, -5.511], [-6.376, -0.001, -5.51], [-7.97, 2.762, -5.512], [-3.188, 0.002, -5.51], [-4.782, 2.762, -5.511], [0.001, 0.0, -5.513], [-1.593, 2.762, -5.51], [-11.158, 4.603, -4.865], [0.001, 1.841, -4.865], [-7.971, 4.603, -4.865], [-9.564, 1.842, -4.865], [-4.781, 4.603, -4.865], [-6.376, 1.841, -4.866], [-1.593, 4.604, -4.866], [-3.187, 1.843, -4.865], [-11.16, 4.602, -2.917], [0.0, 1.841, -2.917], [-7.971, 4.602, -2.917], [-9.565, 1.841, -2.917], [-4.783, 4.602, -2.917], [-6.377, 1.841, -2.917], [-1.594, 4.602, -2.917], [-3.188, 1.841, -2.917], [-9.565, 0.0, -2.277], [-11.16, 2.761, -2.277], [-6.377, 0.0, -2.277], [-7.971, 2.761, -2.277], [-3.188, 0.0, -2.277], [-4.783, 2.761, -2.277], [0.0, 0.0, -2.277], [-1.594, 2.761, -2.277], [-9.565, 0.0, -0.32], [-11.16, 2.761, -0.32], [-6.377, 0.0, -0.32], [-7.971, 2.761, -0.32], [-3.188, 0.0, -0.32], [-4.783, 2.761, -0.32], [0.0, 0.0, -0.32], [-1.594, 2.761, -0.32], [-11.16, 4.602, 0.32], [0.0, 1.841, 0.32], [-7.971, 4.602, 0.32], [-9.565, 1.841, 0.32], [-4.783, 4.602, 0.32], [-6.377, 1.841, 0.32], [-1.594, 4.602, 0.32], [-3.188, 1.841, 0.32], [-11.16, 4.602, 2.277], [0.0, 1.841, 2.277], [-7.971, 4.602, 2.277], [-9.565, 1.841, 2.277], [-4.783, 4.602, 2.277], [-6.377, 1.841, 2.277], [-1.594, 4.602, 2.277], [-3.188, 1.841, 2.277], [-9.565, 0.0, 2.917], [-11.16, 2.761, 2.917], [-6.377, 0.0, 2.917], [-7.971, 2.761, 2.917], [-3.188, 0.0, 2.917], [-4.783, 2.761, 2.917], [0.0, 0.0, 2.917], [-1.594, 2.761, 2.917], [-9.568, -0.0, 4.882], [-11.16, 2.76, 4.877], [-6.376, 0.0, 4.882], [-7.973, 2.756, 4.874], [-3.186, 0.001, 4.878], [-4.783, 2.76, 4.877], [-0.004, 0.002, 4.877], [-1.595, 2.761, 4.881], [-11.167, 4.6, 5.496], [0.0, 1.842, 5.505], [-7.971, 4.593, 5.491], [-9.567, 1.845, 5.503], [-4.777, 4.6, 5.497], [-6.377, 1.846, 5.503], [-1.594, 4.602, 5.506], [-3.19, 1.841, 5.504], [-7.972, 4.577, 7.456], [-11.17, 4.6, 7.461], [-4.775, 4.599, 7.462], [-12.753, 1.842, 7.473], [-3.196, 1.842, 7.472], [-1.596, 4.603, 7.474], [-9.57, 1.849, 7.478], [-6.376, 1.849, 7.476], [-9.565, 5.517, 8.034], [-6.381, -0.005, 8.034], [-0.003, 0.004, 8.088], [-3.188, 0.004, 8.089], [-11.169, 2.77, 8.1], [-4.779, 2.768, 8.104], [-1.598, 2.758, 8.089], [-7.972, 2.745, 8.113], [-9.548, 5.507, 9.975], [-6.403, 5.508, 9.975], [-1.6, 2.751, 10.044], [0.001, 0.007, 10.065], [-3.195, 0.007, 10.068], [-4.778, 2.79, 10.096], [-11.173, 2.795, 10.09], [-7.975, 2.713, 10.145], [-4.81, 4.65, 10.67], [-11.138, 4.654, 10.68], [-7.975, 4.587, 10.65], [-9.61, 1.799, 10.71], [-6.341, 1.795, 10.723], [-1.597, 4.6, 10.697], [-3.18, 1.847, 10.746], [-0.016, 1.849, 10.738], [-10.48, 0.662, 12.896], [-5.453, 0.589, 12.892], [-7.978, 5.094, 13.128], [-0.234, 1.563, 13.268], [-3.001, 1.608, 13.298], [-1.586, 3.982, 13.296], [-10.072, 3.331, 13.614], [-5.967, 3.22, 13.628], [-8.049, 1.861, 14.969], [-12.159, 4.743, 14.849], [-3.867, 4.652, 14.798], [-1.679, 0.572, 15.841], [-6.051, 0.306, 16.084], [-10.261, 0.758, 16.155], [-3.524, 3.221, 17.085], [-7.746, 3.484, 17.179], [-11.943, 3.213, 17.105], [-5.527, 4.631, 18.747], [-9.906, 4.726, 18.479], [-1.418, 4.662, 18.385], [-5.667, 1.896, 18.358], [-9.845, 1.993, 18.779], [-1.32, 1.909, 18.411], [-3.446, 0.591, 19.746], [-7.714, 0.574, 19.82], [-12.046, 0.456, 19.812], [-5.538, 3.091, 21.06], [-9.831, 3.422, 21.151], [-1.284, 3.399, 20.938]]}, "structure_relaxed_in_r2scan": {"lattice_angstrom": [[0.0, 5.523, 0.0], [-12.754, 0.0, 0.0], [0.629, 1.931, 37.917]], "species": ["Au", "Au", "Au", "Au", "Au", "Au", "Sn", "Sn", "Sn", "Sn", "Sn", "Sn", "Sn", "Sn", "N", "N", "N", "N", "N", "N", "N", "N", "Ga", "Ga", "Ga", "Ga", "Ga", "Ga", "Ga", "Ga", "N", "N", "N", "N", "N", "N", "N", "N", "Ga", "Ga", "Ga", "Ga", "Ga", "Ga", "Ga", "Ga", "N", "N", "N", "N", "N", "N", "N", "N", "Ga", "Ga", "Ga", "Ga", "Ga", "Ga", "Ga", "Ga", "N", "N", "N", "N", "N", "N", "N", "N", "Ga", "Ga", "Ga", "Ga", "Ga", "Ga", "Ga", "Ga", "N", "N", "N", "N", "N", "N", "N", "N", "Ga", "Ga", "Ga", "Ga", "Ga", "Ga", "Ga", "Ga", "N", "N", "N", "N", "N", "N", "N", "N", "Ga", "Ga", "Ga", "Ga", "Ga", "Ga", "Ga", "Ga", "N", "N", "N", "N", "N", "N", "N", "N", "Ga", "Ga", "Ga", "Ga", "Ga", "Ga", "Ga", "Ga", "N", "N", "N", "N", "N", "N", "N", "N", "Ga", "Ga", "Ga", "Ga", "Ga", "Ga", "Ga", "Ga", "N", "N", "N", "N", "N", "N", "N", "N", "Ga", "Ga", "Ga", "Ga", "Ga", "Ga", "Ga", "Ga", "Au", "Au", "Au", "Au", "Au", "Sn", "Sn", "Sn", "Au", "Au", "Au", "Sn", "Sn", "Sn", "Sn", "Sn", "Sn", "Au", "Au", "Au", "Au", "Au", "Au", "Sn", "Sn", "Sn", "Sn", "Sn", "Sn"], "cartesian_positions_angstrom": [[-3.948, 5.498, -15.675], [-8.295, 2.756, -15.683], [-12.624, 2.783, -15.57], [-12.676, 5.478, -15.734], [-8.398, 5.461, -15.6], [-4.109, 2.799, -15.718], [-1.613, 2.76, -12.934], [-4.8, 2.768, -12.915], [-6.368, -0.014, -12.909], [-9.596, -0.013, -12.91], [0.006, -0.005, -12.884], [-11.139, 2.769, -12.929], [-7.973, 2.752, -12.876], [-3.146, -0.006, -12.922], [-4.783, 2.756, -10.683], [-6.379, -0.003, -10.684], [-1.592, 2.756, -10.698], [-12.754, -0.005, -10.661], [-11.163, 2.755, -10.694], [-7.974, 2.758, -10.664], [-9.566, -0.005, -10.683], [-3.189, -0.006, -10.691], [-3.185, 1.836, -10.064], [-6.374, 1.833, -10.05], [-7.971, 4.604, -10.05], [-4.784, 4.598, -10.06], [-0.002, 1.84, -10.057], [-11.159, 4.592, -10.052], [-1.597, 4.591, -10.056], [-9.574, 1.834, -10.053], [-3.188, 1.839, -8.098], [-6.376, 1.84, -8.09], [-4.782, 4.602, -8.096], [-0.001, 1.842, -8.093], [-7.971, 4.603, -8.089], [-11.158, 4.599, -8.091], [-1.597, 4.599, -8.094], [-9.568, 1.84, -8.091], [-3.189, -0.001, -7.464], [-7.972, 2.76, -7.463], [-4.781, 2.76, -7.464], [-6.376, -0.002, -7.461], [-9.566, -0.001, -7.459], [-1.595, 2.759, -7.462], [-11.161, 2.759, -7.459], [-12.755, -0.002, -7.466], [-9.566, -0.001, -5.503], [-11.16, 2.76, -5.503], [-6.376, -0.001, -5.504], [-7.971, 2.76, -5.505], [-3.189, -0.0, -5.506], [-4.782, 2.761, -5.506], [-0.0, -0.001, -5.507], [-1.595, 2.76, -5.505], [-11.16, 4.602, -4.872], [-0.001, 1.84, -4.872], [-7.971, 4.602, -4.872], [-9.565, 1.841, -4.872], [-4.782, 4.602, -4.872], [-6.376, 1.841, -4.873], [-1.594, 4.602, -4.873], [-3.189, 1.841, -4.872], [-11.16, 4.602, -2.917], [0.0, 1.841, -2.917], [-7.971, 4.602, -2.917], [-9.565, 1.841, -2.917], [-4.783, 4.602, -2.917], [-6.377, 1.841, -2.917], [-1.594, 4.602, -2.917], [-3.188, 1.841, -2.917], [-9.565, 0.0, -2.277], [-11.16, 2.761, -2.277], [-6.377, 0.0, -2.277], [-7.971, 2.761, -2.277], [-3.188, 0.0, -2.277], [-4.783, 2.761, -2.277], [0.0, 0.0, -2.277], [-1.594, 2.761, -2.277], [-9.565, 0.0, -0.32], [-11.16, 2.761, -0.32], [-6.377, 0.0, -0.32], [-7.971, 2.761, -0.32], [-3.188, 0.0, -0.32], [-4.783, 2.761, -0.32], [0.0, 0.0, -0.32], [-1.594, 2.761, -0.32], [-11.16, 4.602, 0.32], [0.0, 1.841, 0.32], [-7.971, 4.602, 0.32], [-9.565, 1.841, 0.32], [-4.783, 4.602, 0.32], [-6.377, 1.841, 0.32], [-1.594, 4.602, 0.32], [-3.188, 1.841, 0.32], [-11.16, 4.602, 2.277], [0.0, 1.841, 2.277], [-7.971, 4.602, 2.277], [-9.565, 1.841, 2.277], [-4.783, 4.602, 2.277], [-6.377, 1.841, 2.277], [-1.594, 4.602, 2.277], [-3.188, 1.841, 2.277], [-9.565, 0.0, 2.917], [-11.16, 2.761, 2.917], [-6.377, 0.0, 2.917], [-7.971, 2.761, 2.917], [-3.188, 0.0, 2.917], [-4.783, 2.761, 2.917], [0.0, 0.0, 2.917], [-1.594, 2.761, 2.917], [-9.566, 0.0, 4.874], [-11.16, 2.759, 4.869], [-6.373, -0.0, 4.874], [-7.97, 2.753, 4.863], [-3.183, 0.0, 4.87], [-4.78, 2.759, 4.869], [-0.003, 0.001, 4.87], [-1.593, 2.761, 4.874], [-11.167, 4.6, 5.504], [0.0, 1.84, 5.515], [-7.969, 4.59, 5.493], [-9.566, 1.847, 5.51], [-4.773, 4.6, 5.505], [-6.374, 1.846, 5.509], [-1.593, 4.601, 5.518], [-3.186, 1.84, 5.514], [-7.968, 4.573, 7.438], [-11.17, 4.601, 7.452], [-4.768, 4.6, 7.455], [-12.749, 1.84, 7.468], [-3.188, 1.839, 7.467], [-1.591, 4.6, 7.473], [-9.566, 1.851, 7.467], [-6.372, 1.851, 7.466], [-9.558, 5.513, 8.04], [-6.379, -0.007, 8.042], [-0.0, 0.002, 8.118], [-3.181, 0.003, 8.114], [-11.167, 2.77, 8.117], [-4.77, 2.767, 8.117], [-1.592, 2.754, 8.116], [-7.968, 2.745, 8.132], [-9.528, 5.505, 9.96], [-6.403, 5.509, 9.964], [-1.59, 2.742, 10.056], [0.008, 0.007, 10.078], [-3.184, 0.008, 10.076], [-4.766, 2.787, 10.087], [-11.164, 2.794, 10.087], [-7.966, 2.72, 10.143], [-4.811, 4.651, 10.679], [-11.116, 4.659, 10.707], [-7.965, 4.598, 10.672], [-9.598, 1.794, 10.713], [-6.333, 1.796, 10.745], [-1.588, 4.59, 10.74], [-3.178, 1.848, 10.778], [0.004, 1.85, 10.77], [-10.476, 0.644, 12.843], [-5.43, 0.571, 12.842], [-7.976, 5.04, 13.168], [-0.197, 1.653, 13.296], [-2.981, 1.644, 13.317], [-1.605, 4.068, 13.33], [-10.12, 3.318, 13.738], [-5.912, 3.203, 13.694], [-8.013, 1.852, 14.954], [-12.175, 4.812, 14.899], [-3.879, 4.717, 14.854], [-1.687, 0.601, 15.913], [-6.067, 0.293, 16.152], [-10.215, 0.763, 16.182], [-3.555, 3.132, 17.085], [-7.747, 3.484, 17.2], [-11.955, 3.17, 17.109], [-5.506, 4.61, 18.813], [-9.969, 4.71, 18.566], [-1.455, 4.68, 18.397], [-5.713, 1.884, 18.471], [-9.801, 1.992, 18.788], [-1.345, 1.947, 18.503], [-3.455, 0.619, 19.785], [-7.735, 0.494, 19.85], [-12.076, 0.503, 19.797], [-5.56, 3.143, 21.208], [-9.874, 3.323, 21.261], [-1.32, 3.397, 21.021]]}}], "notes_on_the_results": {"notes": ["the search could add or remove atoms at the chemical potentials given, as if from a reservoir, and the interface energy includes what that gained; had the two crystals been their only source, with pure elements left over, the same cells would give 1.37 J/m², or less if those elements reacted in turn"]}, "run_times": ["structure search with the learned potential PET-MAD, 2 runs (170 to 187 atoms): 578 to 773 s each on 16 vCPUs (AMD EPYC, Intel Xeon).", "r²SCAN relaxation in our DFT code, 2 runs (170 to 187 atoms): 247 to 454 s each on 16 vCPUs (AMD EPYC).", "r²SCAN single point in our DFT code (170 atoms): 1,032 s on 16 vCPUs (AMD EPYC).", "r²SCAN single point in our DFT code (187 atoms): 449 s on 16 vCPUs (Intel Xeon)."]}